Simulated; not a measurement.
{"formula": "V12Ge3As", "space_group": "Pmmm", "property": "electric field gradients and quadrupole couplings", "method": {"name": "r²SCAN", "program": "dft", "known_error": "In our tests on 74 crystals, 83 quadrupole couplings of various elements lay typically 10% from the measured ones, and within 25% four times in five, though small ones can be far off."}, "notes": ["The gradients are for atoms at rest. Vzz is the tensor's principal value of largest size. A coupling is the size of eQVzz/h, for the isotope's tabulated quadrupole moment Q (Stone, IAEA, INDC(NDS)-0833, 2021). A site's number counts its element's sites in the structure's order."], "caution": "Some of these results are doubtful; see the notes after them.", "structure": {"cell": {"a": 4.729, "b": 4.73, "c": 9.455}, "sites": [["V", "2m", 0, 0.2504, 0], ["V", "2n", 0, 0.2512, 0.5], ["V", "2s", 0.5, 0, 0.1246], ["V", "2s", 0.5, 0, 0.3755], ["V", "4x", 0.2502, 0.5, 0.2511], ["Ge", "1f", 0.5, 0.5, 0], ["Ge", "2q", 0, 0, 0.2501], ["As", "1h", 0.5, 0.5, 0.5]], "relaxed_in": "r²SCAN", "starting_structure": "a calculated one from the Alexandria database"}, "values": {"sites": {"V1": {"Vzz_1e21_V_per_m2": 0.63, "asymmetry": 0.03, "isotope": "51V", "quadrupole_coupling_size_MHz": 0.786, "highest_NQR_line_MHz": 0.168}, "V2": {"Vzz_1e21_V_per_m2": 1.15, "asymmetry": 0.8, "isotope": "51V", "quadrupole_coupling_size_MHz": 1.45, "highest_NQR_line_MHz": 0.288}, "V3": {"Vzz_1e21_V_per_m2": 0.62, "asymmetry": 0.35, "isotope": "51V", "quadrupole_coupling_size_MHz": 0.782, "highest_NQR_line_MHz": 0.166}, "V4": {"Vzz_1e21_V_per_m2": 0.98, "asymmetry": 0.98, "isotope": "51V", "quadrupole_coupling_size_MHz": 1.23, "highest_NQR_line_MHz": 0.236}, "V5": {"Vzz_1e21_V_per_m2": 0.8, "asymmetry": 0.6, "isotope": "51V", "quadrupole_coupling_size_MHz": 1.01, "highest_NQR_line_MHz": 0.209}, "Ge1": {"Vzz_1e21_V_per_m2": 0.32, "asymmetry": 0.76, "isotope": "73Ge", "quadrupole_coupling_size_MHz": 1.52, "highest_NQR_line_MHz": 0.241}, "Ge2": {"Vzz_1e21_V_per_m2": 0.01}, "As": {"Vzz_1e21_V_per_m2": -0.4, "asymmetry": 0.63, "Vzz_axis": "along c", "isotope": "75As", "quadrupole_coupling_size_MHz": 2.98, "highest_NQR_line_MHz": 1.58}}}, "ground_state": {"method": "r²SCAN", "program": "dft", "energy_above_hull_meV_per_atom": 1, "magnetic_order": "none"}, "notes_on_the_results": {"notes": ["By Löwdin's projections, As's p orbital along the axis of Vzz holds 1.30 electrons, and the two across it 1.30 each on average. These counts move charge from anions to cations, so they compare only between sites with like neighbours, and to about 0.03 electron. In our tests an imbalance of under 0.2 electron followed the gradient poorly.", "At V1, V2, V3, V4, V5, Ge1 and Ge2, a coarser mesh of k-points may change the gradient by up to a quarter, or by 0.04 × 10²¹ V/m² where it is small.", "At Ge2 the asymmetry comes out as 0.39, and 73Ge's coupling and highest NQR line as 0.04 and 0.007 MHz. Only Vzz is given as a value, and it shows only that the gradient is near zero, since in a metal so small a one may be mostly the k-mesh's noise.", "Where the asymmetry is near 1, Vzz's sign and axis say little."]}, "run_times": {"this_property": ["r²SCAN single point with electric field gradients, 2 runs (16 atoms): 12 s (448 k-points) and 25 s (900 k-points) on 16 vCPUs (AMD EPYC).", "r²SCAN single point (16 atoms, 448 k-points): 27 s on 16 vCPUs (Intel Xeon).", "Together these used 17 vCPU-minutes."]}}